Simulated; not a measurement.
{"formula": "K2YbMoO4(PO4)", "space_group": "Ibca", "property": "electric field gradients and quadrupole couplings", "method": {"name": "r²SCAN", "program": "dft", "known_error": "In our tests on 74 crystals, none a known magnet or with a U, 83 quadrupole couplings lay typically 10% from the measured ones, but small ones can be far off, and in four salts with nearly degenerate d orbitals Fe's Mössbauer splittings were mostly 1.6 to 3 times too large."}, "notes": ["The gradients are for atoms at rest. Vzz is the tensor's principal value of largest size. A coupling is the size of eQVzz/h, for the isotope's tabulated quadrupole moment Q (Stone, IAEA, INDC(NDS)-0833, 2021). A site's number counts its element's sites in the structure's order.", "Spin–orbit coupling is left out, which can move the gradients at and beside Yb. In our tests it moved some heavy elements' by next to nothing, and Bi's in Bi₂Se₃ by over half.", "The gradients are those of the magnetic state, whose order, uneven filling of the orbitals or slight distortion can give a site a gradient or an asymmetry that the structure's symmetry forbids. Where it makes a site's atoms differ, the largest is given. An NQR line leaves out the hyperfine field of that order, which would split it.", "The remaining notes are on the crystal's structure and ground state.", "r²SCAN binds trivalent Yb too weakly, by about 0.6 eV for each Yb atom beyond its usual error, and divalent YbCl₂ by 0.4, in our tests against measurement. It also puts Yb's filled 4f levels too high, which narrows the gap of a compound of divalent Yb or closes it.", "Beside the open 4f shell of trivalent Ce, Eu or Yb, the gap in r²SCAN usually opens at the 4f levels, and was 4 to 8 times too narrow in our tests on five oxides.", "With spin–orbit coupling a gap in r²SCAN is usually too narrow, so it needn't be nearer the real one than the gap without.", "r²SCAN can choose the wrong magnetic order, or give one to a crystal that really has none."], "caution": "Some of these results are doubtful; see the notes after them.", "values": {"sites": {"K": {"Vzz_1e21_V_per_m2": -2.43, "asymmetry": 0.42, "Vzz_axis": "towards a neighbouring O", "isotope": "39K", "quadrupole_coupling_size_MHz": 3.55, "highest_NQR_line_MHz": 1.82}, "Yb": {"Vzz_1e21_V_per_m2": null}, "Mo": {"Vzz_1e21_V_per_m2": 3.17, "asymmetry": 0.73, "isotope": "95Mo", "quadrupole_coupling_size_MHz": 1.69, "highest_NQR_line_MHz": 0.466}, "P": {"Vzz_1e21_V_per_m2": 1.74, "asymmetry": 0.09}, "O1": {"Vzz_1e21_V_per_m2": 1.39, "asymmetry": 0.66, "isotope": "17O", "quadrupole_coupling_size_MHz": 0.86, "highest_NQR_line_MHz": 0.24}, "O2": {"Vzz_1e21_V_per_m2": 8.11, "asymmetry": 0.15, "isotope": "17O", "quadrupole_coupling_size_MHz": 5.02, "highest_NQR_line_MHz": 1.5}, "O3": {"Vzz_1e21_V_per_m2": -2.49, "asymmetry": 0.98, "isotope": "17O", "quadrupole_coupling_size_MHz": 1.54, "highest_NQR_line_MHz": 0.409}, "O4": {"Vzz_1e21_V_per_m2": 7.23, "asymmetry": 0.28, "isotope": "17O", "quadrupole_coupling_size_MHz": 4.47, "highest_NQR_line_MHz": 1.32}}}, "structure": {"cell": {"a": 6.822, "b": 12.049, "c": 19.653}, "sites": [["K", "16f", 0.032, 0.0816, 0.1562], ["Yb", "8d", 0.25, 0.3251, 0], ["Mo", "8e", 0, 0.25, 0.3364], ["P", "8d", 0.25, 0.0696, 0], ["O", "16f", 0.0565, 0.1345, 0.7858], ["O", "16f", 0.0756, 0.151, 0.0081], ["O", "16f", 0.211, 0.221, 0.3873], ["O", "16f", 0.2304, 0.007, 0.5617]], "relaxed_in": "r²SCAN", "starting_structure": "a calculated one from the Materials Project"}, "ground_state": {"method": "r²SCAN", "program": "dft", "energy_above_hull_meV_per_atom": 0, "magnetic_order": "ferromagnetic", "kind_of_order_is_decided_in_this_method": false}, "notes_on_the_results": {"notes": ["In 10²¹ V/m², Vzz comes out as −5.77 (asymmetry 0.29) at Yb. That isn't given as a value, since the f shell may be partly filled, and this calculation can't be relied on for which of its orbitals are filled.", "Where the asymmetry is near 1, Vzz's sign and axis say little.", "The remaining notes are on the crystal's structure and ground state.", "The magnetic order is undecided, since the lowest states are too close to rank with confidence.", "The gap depends on the order: in r²SCAN and on the same k-points, another state, with opposed spins and no net moment, has a gap that is 0.06 eV wider.", "The ground state's band edges weren't searched for again with spin–orbit coupling, so its gap with that may be too wide."]}, "run_times": {"this_property": ["r²SCAN single point with electric field gradients (52 atoms, 48 k-points, spin-polarised): 3.5 min on 16 vCPUs (AMD EPYC)."]}}